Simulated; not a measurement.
{"formula": "K3Ce2VS6", "space_group": "C2/m", "property": "electric field gradients and quadrupole couplings", "method": {"name": "r²SCAN+rVV10", "program": "dft", "known_error": "In our tests on 74 crystals, none a known magnet or with a U, 83 quadrupole couplings lay typically 10% from the measured ones, but small ones can be far off, and in four salts with nearly degenerate d orbitals Fe's Mössbauer splittings were mostly 1.6 to 3 times too large."}, "notes": ["The gradients are for atoms at rest. Vzz is the tensor's principal value of largest size. A coupling is the size of eQVzz/h, for the isotope's tabulated quadrupole moment Q (Stone, IAEA, INDC(NDS)-0833, 2021). A site's number counts its element's sites in the structure's order.", "Spin–orbit coupling is left out, which can move the gradients at and beside Ce. In our tests it moved some heavy elements' by next to nothing, and Bi's in Bi₂Se₃ by over half.", "The gradients are those of the magnetic state, whose order, uneven filling of the orbitals or slight distortion can give a site a gradient or an asymmetry that the structure's symmetry forbids. Where it makes a site's atoms differ, the largest is given. An NQR line leaves out the hyperfine field of that order, which would split it.", "The remaining notes are on the crystal's structure and ground state.", "r²SCAN leaves the 4f electron of trivalent Ce at the Fermi level, which can make an insulator a metal. A partly filled 4f shell has several states in r²SCAN, and a calculation can end in one that is up to 0.1 eV per atom above the lowest.", "Without a U, r²SCAN+rVV10 can turn an insulating sulfide or selenide with moments into a metal, as r²SCAN did GaV₄S₈ in our tests, though most such metals had no gap in HSE06 either.", "r²SCAN+rVV10 can give a metal moments that are too large, or that the real one lacks, and can choose the wrong order."], "caution": "Some of these results are doubtful; see the notes after them.", "structure": {"cell": {"a": 6.917, "b": 12, "c": 7.63, "beta": 107.64}, "sites": [["K", "2a", 0, 0, 0], ["K", "4g", 0, 0.3311, 0], ["Ce", "4h", 0, 0.1665, 0.5], ["V", "2d", 0, 0.5, 0.5], ["S", "4i", 0.2546, 0, 0.7015], ["S", "8j", 0.2239, 0.3428, 0.7011]], "relaxed_in": "r²SCAN+rVV10", "starting_structure": "a calculated one from the Alexandria database"}, "values": {"sites": {"K1": {"Vzz_1e21_V_per_m2": -2.41, "asymmetry": 0.27, "isotope": "39K", "quadrupole_coupling_size_MHz": 3.51, "highest_NQR_line_MHz": 1.78}, "K2": {"Vzz_1e21_V_per_m2": -2.19, "asymmetry": 0.02, "isotope": "39K", "quadrupole_coupling_size_MHz": 3.2, "highest_NQR_line_MHz": 1.6}, "Ce": {"Vzz_1e21_V_per_m2": null}, "V": {"Vzz_1e21_V_per_m2": 1.3, "asymmetry": 0.95, "Vzz_axis": "at 27° to its shortest bond (to S)", "isotope": "51V", "quadrupole_coupling_size_MHz": 1.63, "highest_NQR_line_MHz": 0.315}, "S1": {"Vzz_1e21_V_per_m2": 3.19, "asymmetry": 0.35, "isotope": "33S", "quadrupole_coupling_size_MHz": 5.35, "highest_NQR_line_MHz": 2.73}, "S2": {"Vzz_1e21_V_per_m2": 3.15, "asymmetry": 0.1, "isotope": "33S", "quadrupole_coupling_size_MHz": 5.29, "highest_NQR_line_MHz": 2.65}}}, "ground_state": {"method": "r²SCAN+rVV10", "program": "dft", "energy_above_hull_meV_per_atom": 59, "magnetic_order": "ferromagnetic", "kind_of_order_is_decided_in_this_method": false}, "notes_on_the_results": {"notes": ["In 10²¹ V/m², Vzz comes out as +6.57 (asymmetry 0.57) at Ce. That isn't given as a value, since the f shell may be partly filled, and this calculation can't be relied on for which of its orbitals are filled.", "By Löwdin's projections, V's d orbitals hold 3.63 electrons, and dxy + dx²−y² − (dxz + dyz)/2 − dz² is +0.09, with z along the axis of Vzz. These counts move charge from anions to cations, so they compare only between sites with like neighbours, and to about 0.03 electron. A positive imbalance makes Vzz more positive, but uneven p orbitals, which aren't counted, often outweigh it.", "At K1, K2, S1 and S2, a coarser mesh of k-points may change the gradient by up to a quarter, or by 0.04 × 10²¹ V/m² where it is small.", "Where the asymmetry is near 1, Vzz's sign and axis say little.", "The remaining notes are on the crystal's structure and ground state.", "The magnetic order is undecided, since the runs disagree on how the lowest states rank.", "The magnetic order is in doubt, since the runs that ranked the orders may have filled the orbitals differently."]}, "run_times": {"this_property": ["r²SCAN+rVV10 single point with electric field gradients, 2 runs (12 atoms, spin-polarised): 2.9 min (294 k-points) and 8.9 min (648 k-points) on 16 vCPUs (Intel Xeon).", "r²SCAN+rVV10 single point (12 atoms, 294 k-points, spin-polarised): 5.1 min on 16 vCPUs (Intel Xeon).", "Together these used 4.5 vCPU-hours."]}}